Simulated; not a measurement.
{"formula": "Cs2HfCl6", "space_group": "Fm-3m", "property": "effective masses", "method": {"name": "r²SCAN+rVV10 without spin–orbit coupling or phonons, as the bare bands' conductivity masses, averaged over each edge's carriers at 300 K", "program": "The DFT code and BoltzTraP2 26.3.1", "known_error": "In our tests against HSE06 with spin–orbit coupling, r²SCAN's mean masses were 8% off for the electrons of 12 semiconductors and 13% off for the holes of nine, which were mostly too light."}, "notes": ["The distance to the next band is the least at one k-point, among the states within 0.1 eV of the edge.", "Spin–orbit coupling splits a degenerate valence top, and in our tests on nine cubic crystals made the holes' density-of-states mass 1.8 times lighter.", "The remaining notes are on the crystal's structure and ground state.", "The gap of a halide in r²SCAN+rVV10 is typically 25 to 35% too narrow, by our tests."], "caution": "Some of these results are doubtful; see the notes after them.", "values": {"electron_mass_mₑ": 2.3, "electron_density_of_states_mass_mₑ": 8.8, "effective_density_of_conduction_states_at_300_K_per_cm3": 6.6e+20, "conduction_bottom_at": "X", "distance_to_the_next_conduction_band_eV": 0.0, "hole_mass_mₑ": 2.4, "hole_density_of_states_mass_mₑ": 8.8, "effective_density_of_valence_states_at_300_K_per_cm3": 6.6e+20, "valence_top_at": "Γ", "distance_to_the_next_valence_band_eV": 0.0}, "structure": {"cell": {"a": 10.289}, "sites": [["Cs", "8c", 0.25, 0.25, 0.25], ["Hf", "4a", 0, 0, 0], ["Cl", "24e", 0.2385, 0, 0]], "relaxed_in": "r²SCAN+rVV10", "starting_structure": "a calculated one from the Materials Project"}, "ground_state": {"method": "r²SCAN+rVV10", "program": "dft", "energy_above_hull_meV_per_atom": 0, "magnetic_order": "none"}, "notes_on_the_results": {"notes": ["Three bands meet at the valence top, to within 5 meV.", "With spin–orbit coupling the conduction bottom is at Γ, so the electrons' masses may differ from these."]}, "run_times": {"this_property": ["r²SCAN+rVV10 single point with band energies, 3 runs (9 atoms, 4×4×4 k-mesh): from 6 s (bands at 1 k-point) to 11 s (bands at 16 k-points) on 4 vCPUs (Intel Xeon), summing to 26 s.", "r²SCAN+rVV10 single point with band energies, 4 runs (9 atoms, 4×4×4 k-mesh): from 7 s (bands at 80 k-points) to 17 s (bands at 320 k-points) on 16 vCPUs (Intel Xeon), summing to 45 s.", "BoltzTraP2, band interpolation and Boltzmann transport (9 atoms, 9 bands, 227 irreducible k-points): 12 s on 4 vCPUs (AMD EPYC).", "Together these used 15 vCPU-minutes."]}}